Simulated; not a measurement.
{"series": "XPS shifts: pairs of H in oxygen vacancies in amorphous In–Ga–Zn oxides with Ga:Zn = 1:1", "what_changes": "In's share of the cations, and the rate of cooling where the members' names differ in it", "about": "These values are gathered from the members' own records, and the series may have further members that aren't given here. A pair of members is compared in the methods that have both. The methods disagree on it if two put it in opposite orders, each by more than any stated margin, and it's otherwise too close to tell if one is within that margin. Signs are counted likewise. A percentage is null where the mean size is within the margin. Agreement between methods doesn't show that they're right.", "quantities": [{"quantity": "the mean over a film of the Ga 2p shift of the nearest metal to an H on metal at charge +2, with the hole, in eV", "methods_and_checks": ["Plane-wave PAW DFT in VASP 6.6.1, with the potentials In_d, Ga_d_GW, Zn, O and H, at 450 eV, in a periodic amorphous cell of about 72 metal atoms, made self-consistent at the one k-point (¼, ¼, ¼). Each run begins with a rough one in PBEsol, which in a charged cell gives a BRMIX warning, as it starts from neutral atoms. Every run is a single point at a structure that r²SCAN relaxed in our DFT code, in a cell that a learned potential had quenched. A defect's structure is a minimum from a search about one site. It needn't be the lowest there, nor its charge the stable one. The cell has one defect for about 100 O, and a uniform background cancels any charge. Its O are matched to the perfect film's by the least movement, which also names any vacant site, and a distance from the defect is from the nearest of that site and its H. r²SCAN and LAK are meta-GGAs, and HSE06 is a screened hybrid. A shift is a core electron's binding energy, as XPS sees it, less its element's mean in the perfect cell. An initial-state shift has no hole, and is that of the depth of r²SCAN's 1s level, for the metals too. A shift with the hole comes from the cost in total energy of taking an electron from one atom's O 1s, In 3d, Ga 2p or Zn 2p shell and out of the cell, while the valence electrons relax, without spin, and the atoms and the other core electrons are held. That cost less the 1s level's depth is set against its mean over eight O, or two atoms of that metal, drawn at random from the perfect cell, and the difference is added to the initial-state shift. A defect's cell is aligned with the perfect one on the levels of the half of the atoms that lie furthest from the defect. The atoms described are any hydroxyl's O, the nearest metal to any H on metal and, where electrons are trapped, the nearby metal or pair of metals whose spheres gain most s electrons in r²SCAN. Beside an H, those must also match the metals that hold the electrons in our DFT code. If that leaves no O or no metal, the most changed one is added, which is that within 4 Å whose 1s level the defect moves most, up or down. In, Ga and Zn count as bonded to O within 2.65, 2.35 and 2.5 Å, and to H within 2.45, 2.2 and 2.25, and H to O within 1.3. An initial-state shift can have the wrong sign beside a defect: in our first 450 or so defects, r²SCAN's hole added 0.4 to 1.0 eV at a hydroxyl, and took 0.3 to 1.0 eV from a metal with trapped electrons, 0.2 ± 0.1 from a hydride's metal and 0.1 ± 0.2 from an O beside a vacancy. Beside a charged defect that was alone, with no free carriers, the shifts would be roughly 0.2 eV higher for each positive charge and lower for each negative one, which can be 100% of them, and that isn't added. The few drawn atoms leave the zero of the shifts with a hole unsure by about 0.04 eV, or 8% of a shift of 0.5 eV. In five defects' cells, a cutoff of 600 eV or four k-points moved r²SCAN's shifts by at most 0.01 eV, or 2% of their mean size. Between gases, such shifts were within about 5% of those of PySCF with all electrons, though each metal had only two or three gases. No larger cell was tried, and no second code has repeated a film. Against hydroxyls' measured O 1s shifts in eight crystalline hydroxides and oxyhydroxides, r²SCAN's were 14% (0.16 eV) off on average, mostly too small, which passes our bar of 25%. LAK's and HSE06's were 12% off. In amorphous InGaZnO₄, ZnGa₂O₄ and ZnAl₂O₄, seven separations of O 1s from a metal's line, less the same in that metal's own oxide, were 92% (0.23 eV) off in r²SCAN, which misses that bar, though the sources themselves scatter by 0.1 to 0.3 eV. The shifts of metal–metal bonds in GaSe and InSe had the right sign and were 33% too small, but are too few for a test. No shift at a vacancy or a hydride was checked. Sites with no such form, which can be most of them, give no value. Two sites that lead to one form count once, and a quantity is over those that have it in all its methods. The methods share their atoms, so they can agree on a difference that is only the sample's scatter."], "members": [{"member": "In:Ga:Zn = 0:1:1, cooled at 10 K/ps", "note": "Over 7 values, with a standard error of about 0.08. In 2, the form leaves a lasting rearrangement of the film.", "r²SCAN": 0.42, "LAK": 0.43, "HSE06": 0.44}, {"member": "In:Ga:Zn = 1:1:1, cooled at 10 K/ps", "note": "Over 6 values, with a standard error of about 0.09. In 1, the form leaves a lasting rearrangement of the film.", "r²SCAN": 0.35, "LAK": 0.36, "HSE06": 0.36}], "agreement": {"margin": 0.12, "all methods": {"on_each_member's_sign": {"agree": 2, "disagree": 0}, "on_each_pair's_order": {"agree": 0, "disagree": 0, "too_close_to_tell": 1}}, "LAK against r²SCAN": {"on_each_member's_sign": {"agree": 2, "disagree": 0}, "on_each_pair's_order": {"agree": 0, "disagree": 0, "too_close_to_tell": 1}, "mean_difference": 0.01, "mean_absolute_difference_as_percent_of_the_mean_size": 2.6, "mean_absolute_difference_in_changes_between_members_as_percent_of_their_mean_size": null}, "HSE06 against r²SCAN": {"on_each_member's_sign": {"agree": 2, "disagree": 0}, "on_each_pair's_order": {"agree": 0, "disagree": 0, "too_close_to_tell": 1}, "mean_difference": 0.015, "mean_absolute_difference_as_percent_of_the_mean_size": 3.9, "mean_absolute_difference_in_changes_between_members_as_percent_of_their_mean_size": null}}}, {"quantity": "the mean over a film of the Ga 2p shift of the nearest metal to an H on metal at charge 0, with the hole, in eV", "methods_and_checks": ["Plane-wave PAW DFT in VASP 6.6.1, with the potentials In_d, Ga_d_GW, Zn, O and H, at 450 eV, in a periodic amorphous cell of about 72 metal atoms, made self-consistent at the one k-point (¼, ¼, ¼). Each run begins with a rough one in PBEsol, which in a charged cell gives a BRMIX warning, as it starts from neutral atoms. Every run is a single point at a structure that r²SCAN relaxed in our DFT code, in a cell that a learned potential had quenched. A defect's structure is a minimum from a search about one site. It needn't be the lowest there, nor its charge the stable one. The cell has one defect for about 100 O, and a uniform background cancels any charge. Its O are matched to the perfect film's by the least movement, which also names any vacant site, and a distance from the defect is from the nearest of that site and its H. r²SCAN and LAK are meta-GGAs, and HSE06 is a screened hybrid. A shift is a core electron's binding energy, as XPS sees it, less its element's mean in the perfect cell. An initial-state shift has no hole, and is that of the depth of r²SCAN's 1s level, for the metals too. A shift with the hole comes from the cost in total energy of taking an electron from one atom's O 1s, In 3d, Ga 2p or Zn 2p shell and out of the cell, while the valence electrons relax, without spin, and the atoms and the other core electrons are held. That cost less the 1s level's depth is set against its mean over eight O, or two atoms of that metal, drawn at random from the perfect cell, and the difference is added to the initial-state shift. A defect's cell is aligned with the perfect one on the levels of the half of the atoms that lie furthest from the defect. The atoms described are any hydroxyl's O, the nearest metal to any H on metal and, where electrons are trapped, the nearby metal or pair of metals whose spheres gain most s electrons in r²SCAN. Beside an H, those must also match the metals that hold the electrons in our DFT code. If that leaves no O or no metal, the most changed one is added, which is that within 4 Å whose 1s level the defect moves most, up or down. In, Ga and Zn count as bonded to O within 2.65, 2.35 and 2.5 Å, and to H within 2.45, 2.2 and 2.25, and H to O within 1.3. An initial-state shift can have the wrong sign beside a defect: in our first 450 or so defects, r²SCAN's hole added 0.4 to 1.0 eV at a hydroxyl, and took 0.3 to 1.0 eV from a metal with trapped electrons, 0.2 ± 0.1 from a hydride's metal and 0.1 ± 0.2 from an O beside a vacancy. Beside a charged defect that was alone, with no free carriers, the shifts would be roughly 0.2 eV higher for each positive charge and lower for each negative one, which can be 100% of them, and that isn't added. The few drawn atoms leave the zero of the shifts with a hole unsure by about 0.04 eV, or 8% of a shift of 0.5 eV. In five defects' cells, a cutoff of 600 eV or four k-points moved r²SCAN's shifts by at most 0.01 eV, or 2% of their mean size. Between gases, such shifts were within about 5% of those of PySCF with all electrons, though each metal had only two or three gases. No larger cell was tried, and no second code has repeated a film. Against hydroxyls' measured O 1s shifts in eight crystalline hydroxides and oxyhydroxides, r²SCAN's were 14% (0.16 eV) off on average, mostly too small, which passes our bar of 25%. LAK's and HSE06's were 12% off. In amorphous InGaZnO₄, ZnGa₂O₄ and ZnAl₂O₄, seven separations of O 1s from a metal's line, less the same in that metal's own oxide, were 92% (0.23 eV) off in r²SCAN, which misses that bar, though the sources themselves scatter by 0.1 to 0.3 eV. The shifts of metal–metal bonds in GaSe and InSe had the right sign and were 33% too small, but are too few for a test. No shift at a vacancy or a hydride was checked. Sites with no such form, which can be most of them, give no value. Two sites that lead to one form count once, and a quantity is over those that have it in all its methods. The methods share their atoms, so they can agree on a difference that is only the sample's scatter."], "members": [{"member": "In:Ga:Zn = 0:1:1, cooled at 10 K/ps", "note": "Over 9 values, with a standard error of about 0.12. In 4, the form leaves a lasting rearrangement of the film.", "r²SCAN": -0.01, "LAK": 0.0, "HSE06": -0.02}, {"member": "In:Ga:Zn = 1:1:1, cooled at 10 K/ps", "note": "Over 7 values, with a standard error of about 0.08. In 3, the form leaves a lasting rearrangement of the film.", "r²SCAN": 0.08, "LAK": 0.08, "HSE06": 0.08}, {"member": "In:Ga:Zn = 2:1:1, cooled at 10 K/ps", "note": "Over 4 values, with a standard error of about 0.12. In 2, the form leaves a lasting rearrangement of the film.", "r²SCAN": -0.02, "LAK": -0.02, "HSE06": -0.02}], "agreement": {"margin": 0.17, "all methods": {"on_each_member's_sign": {"agree": 0, "disagree": 0, "too_close_to_tell": 3}, "on_each_pair's_order": {"agree": 0, "disagree": 0, "too_close_to_tell": 3}}, "LAK against r²SCAN": {"on_each_member's_sign": {"agree": 0, "disagree": 0, "too_close_to_tell": 3}, "on_each_pair's_order": {"agree": 0, "disagree": 0, "too_close_to_tell": 3}, "mean_difference": 0.00333, "mean_absolute_difference_as_percent_of_the_mean_size": null, "mean_absolute_difference_in_changes_between_members_as_percent_of_their_mean_size": null}, "HSE06 against r²SCAN": {"on_each_member's_sign": {"agree": 0, "disagree": 0, "too_close_to_tell": 3}, "on_each_pair's_order": {"agree": 0, "disagree": 0, "too_close_to_tell": 3}, "mean_difference": -0.00333, "mean_absolute_difference_as_percent_of_the_mean_size": null, "mean_absolute_difference_in_changes_between_members_as_percent_of_their_mean_size": null}}}, {"quantity": "the mean over a film of the O 1s shift of a hydroxyl's O at charge +2, with the hole, in eV", "methods_and_checks": ["Plane-wave PAW DFT in VASP 6.6.1, with the potentials In_d, Ga_d_GW, Zn, O and H, at 450 eV, in a periodic amorphous cell of about 72 metal atoms, made self-consistent at the one k-point (¼, ¼, ¼). Each run begins with a rough one in PBEsol, which in a charged cell gives a BRMIX warning, as it starts from neutral atoms. Every run is a single point at a structure that r²SCAN relaxed in our DFT code, in a cell that a learned potential had quenched. A defect's structure is a minimum from a search about one site. It needn't be the lowest there, nor its charge the stable one. The cell has one defect for about 100 O, and a uniform background cancels any charge. Its O are matched to the perfect film's by the least movement, which also names any vacant site, and a distance from the defect is from the nearest of that site and its H. r²SCAN and LAK are meta-GGAs, and HSE06 is a screened hybrid. A shift is a core electron's binding energy, as XPS sees it, less its element's mean in the perfect cell. An initial-state shift has no hole, and is that of the depth of r²SCAN's 1s level, for the metals too. A shift with the hole comes from the cost in total energy of taking an electron from one atom's O 1s, In 3d, Ga 2p or Zn 2p shell and out of the cell, while the valence electrons relax, without spin, and the atoms and the other core electrons are held. That cost less the 1s level's depth is set against its mean over eight O, or two atoms of that metal, drawn at random from the perfect cell, and the difference is added to the initial-state shift. A defect's cell is aligned with the perfect one on the levels of the half of the atoms that lie furthest from the defect. The atoms described are any hydroxyl's O, the nearest metal to any H on metal and, where electrons are trapped, the nearby metal or pair of metals whose spheres gain most s electrons in r²SCAN. Beside an H, those must also match the metals that hold the electrons in our DFT code. If that leaves no O or no metal, the most changed one is added, which is that within 4 Å whose 1s level the defect moves most, up or down. In, Ga and Zn count as bonded to O within 2.65, 2.35 and 2.5 Å, and to H within 2.45, 2.2 and 2.25, and H to O within 1.3. An initial-state shift can have the wrong sign beside a defect: in our first 450 or so defects, r²SCAN's hole added 0.4 to 1.0 eV at a hydroxyl, and took 0.3 to 1.0 eV from a metal with trapped electrons, 0.2 ± 0.1 from a hydride's metal and 0.1 ± 0.2 from an O beside a vacancy. Beside a charged defect that was alone, with no free carriers, the shifts would be roughly 0.2 eV higher for each positive charge and lower for each negative one, which can be 100% of them, and that isn't added. The few drawn atoms leave the zero of the shifts with a hole unsure by about 0.04 eV, or 8% of a shift of 0.5 eV. In five defects' cells, a cutoff of 600 eV or four k-points moved r²SCAN's shifts by at most 0.01 eV, or 2% of their mean size. Between gases, such shifts were within about 5% of those of PySCF with all electrons, though each metal had only two or three gases. No larger cell was tried, and no second code has repeated a film. Against hydroxyls' measured O 1s shifts in eight crystalline hydroxides and oxyhydroxides, r²SCAN's were 14% (0.16 eV) off on average, mostly too small, which passes our bar of 25%. LAK's and HSE06's were 12% off. In amorphous InGaZnO₄, ZnGa₂O₄ and ZnAl₂O₄, seven separations of O 1s from a metal's line, less the same in that metal's own oxide, were 92% (0.23 eV) off in r²SCAN, which misses that bar, though the sources themselves scatter by 0.1 to 0.3 eV. The shifts of metal–metal bonds in GaSe and InSe had the right sign and were 33% too small, but are too few for a test. No shift at a vacancy or a hydride was checked. Sites with no such form, which can be most of them, give no value. Two sites that lead to one form count once, and a quantity is over those that have it in all its methods. The methods share their atoms, so they can agree on a difference that is only the sample's scatter."], "members": [{"member": "In:Ga:Zn = 0:1:1, cooled at 10 K/ps", "note": "Over 8 values, with a standard error of about 0.10. In 2, the form leaves a lasting rearrangement of the film.", "r²SCAN": 1.54, "LAK": 1.66, "HSE06": 1.57}, {"member": "In:Ga:Zn = 1:1:1, cooled at 10 K/ps", "note": "Over 15 values, with a standard error of about 0.12. In 2, the form leaves a lasting rearrangement of the film. In 1, the form relaxes to another structure in HSE06.", "r²SCAN": 1.43, "LAK": 1.55, "HSE06": 1.44}, {"member": "In:Ga:Zn = 2:1:1, cooled at 10 K/ps", "note": "Over 8 values, with a standard error of about 0.13. In 1, the form leaves a lasting rearrangement of the film.", "r²SCAN": 1.68, "LAK": 1.83, "HSE06": 1.7}, {"member": "In:Ga:Zn = 3:1:1, cooled at 10 K/ps", "note": "Over 8 values, with a standard error of about 0.16. In 1, the form leaves a lasting rearrangement of the film.", "r²SCAN": 1.46, "LAK": 1.6, "HSE06": 1.47}, {"member": "In:Ga:Zn = 4:1:1, cooled at 10 K/ps", "note": "Over 7 values, with a standard error of about 0.13. In 1, the form leaves a lasting rearrangement of the film. In 1, the form relaxes to another structure in HSE06.", "r²SCAN": 1.63, "LAK": 1.77, "HSE06": 1.65}, {"member": "In:Ga:Zn = 10:1:1, cooled at 30 K/ps", "note": "Over 7 values, with a standard error of about 0.10. In 1, the form leaves a lasting rearrangement of the film.", "r²SCAN": 1.57, "LAK": 1.7, "HSE06": 1.56}], "agreement": {"margin": 0.23, "all methods": {"on_each_member's_sign": {"agree": 6, "disagree": 0}, "on_each_pair's_order": {"agree": 1, "disagree": 0, "too_close_to_tell": 14}}, "LAK against r²SCAN": {"on_each_member's_sign": {"agree": 6, "disagree": 0}, "on_each_pair's_order": {"agree": 1, "disagree": 0, "too_close_to_tell": 14}, "mean_difference": 0.133, "mean_absolute_difference_as_percent_of_the_mean_size": 8.6, "mean_absolute_difference_in_changes_between_members_as_percent_of_their_mean_size": null}, "HSE06 against r²SCAN": {"on_each_member's_sign": {"agree": 6, "disagree": 0}, "on_each_pair's_order": {"agree": 1, "disagree": 0, "too_close_to_tell": 14}, "mean_difference": 0.0133, "mean_absolute_difference_as_percent_of_the_mean_size": 1.1, "mean_absolute_difference_in_changes_between_members_as_percent_of_their_mean_size": null}}}, {"quantity": "the mean over a film of the O 1s shift of the most changed O within 4 Å at charge 0, with the hole, in eV", "methods_and_checks": ["Plane-wave PAW DFT in VASP 6.6.1, with the potentials In_d, Ga_d_GW, Zn, O and H, at 450 eV, in a periodic amorphous cell of about 72 metal atoms, made self-consistent at the one k-point (¼, ¼, ¼). Each run begins with a rough one in PBEsol, which in a charged cell gives a BRMIX warning, as it starts from neutral atoms. Every run is a single point at a structure that r²SCAN relaxed in our DFT code, in a cell that a learned potential had quenched. A defect's structure is a minimum from a search about one site. It needn't be the lowest there, nor its charge the stable one. The cell has one defect for about 100 O, and a uniform background cancels any charge. Its O are matched to the perfect film's by the least movement, which also names any vacant site, and a distance from the defect is from the nearest of that site and its H. r²SCAN and LAK are meta-GGAs, and HSE06 is a screened hybrid. A shift is a core electron's binding energy, as XPS sees it, less its element's mean in the perfect cell. An initial-state shift has no hole, and is that of the depth of r²SCAN's 1s level, for the metals too. A shift with the hole comes from the cost in total energy of taking an electron from one atom's O 1s, In 3d, Ga 2p or Zn 2p shell and out of the cell, while the valence electrons relax, without spin, and the atoms and the other core electrons are held. That cost less the 1s level's depth is set against its mean over eight O, or two atoms of that metal, drawn at random from the perfect cell, and the difference is added to the initial-state shift. A defect's cell is aligned with the perfect one on the levels of the half of the atoms that lie furthest from the defect. The atoms described are any hydroxyl's O, the nearest metal to any H on metal and, where electrons are trapped, the nearby metal or pair of metals whose spheres gain most s electrons in r²SCAN. Beside an H, those must also match the metals that hold the electrons in our DFT code. If that leaves no O or no metal, the most changed one is added, which is that within 4 Å whose 1s level the defect moves most, up or down. In, Ga and Zn count as bonded to O within 2.65, 2.35 and 2.5 Å, and to H within 2.45, 2.2 and 2.25, and H to O within 1.3. An initial-state shift can have the wrong sign beside a defect: in our first 450 or so defects, r²SCAN's hole added 0.4 to 1.0 eV at a hydroxyl, and took 0.3 to 1.0 eV from a metal with trapped electrons, 0.2 ± 0.1 from a hydride's metal and 0.1 ± 0.2 from an O beside a vacancy. Beside a charged defect that was alone, with no free carriers, the shifts would be roughly 0.2 eV higher for each positive charge and lower for each negative one, which can be 100% of them, and that isn't added. The few drawn atoms leave the zero of the shifts with a hole unsure by about 0.04 eV, or 8% of a shift of 0.5 eV. In five defects' cells, a cutoff of 600 eV or four k-points moved r²SCAN's shifts by at most 0.01 eV, or 2% of their mean size. Between gases, such shifts were within about 5% of those of PySCF with all electrons, though each metal had only two or three gases. No larger cell was tried, and no second code has repeated a film. Against hydroxyls' measured O 1s shifts in eight crystalline hydroxides and oxyhydroxides, r²SCAN's were 14% (0.16 eV) off on average, mostly too small, which passes our bar of 25%. LAK's and HSE06's were 12% off. In amorphous InGaZnO₄, ZnGa₂O₄ and ZnAl₂O₄, seven separations of O 1s from a metal's line, less the same in that metal's own oxide, were 92% (0.23 eV) off in r²SCAN, which misses that bar, though the sources themselves scatter by 0.1 to 0.3 eV. The shifts of metal–metal bonds in GaSe and InSe had the right sign and were 33% too small, but are too few for a test. No shift at a vacancy or a hydride was checked. Sites with no such form, which can be most of them, give no value. Two sites that lead to one form count once, and a quantity is over those that have it in all its methods. The methods share their atoms, so they can agree on a difference that is only the sample's scatter."], "members": [{"member": "In:Ga:Zn = 0:1:1, cooled at 10 K/ps", "note": "Over 8 values, with a standard error of about 0.19. In 3, the form leaves a lasting rearrangement of the film.", "r²SCAN": 0.05, "LAK": 0.05, "HSE06": 0.05}, {"member": "In:Ga:Zn = 1:1:1, cooled at 10 K/ps", "note": "Over 15 values, with a standard error of about 0.15. In 6, the form leaves a lasting rearrangement of the film. In 1, the form relaxes to another structure in HSE06.", "r²SCAN": -0.14, "LAK": -0.14, "HSE06": -0.15}, {"member": "In:Ga:Zn = 2:1:1, cooled at 10 K/ps", "note": "Over 8 values, with a standard error of about 0.13. In 2, the form leaves a lasting rearrangement of the film.", "r²SCAN": 0.03, "LAK": 0.01, "HSE06": 0.03}, {"member": "In:Ga:Zn = 3:1:1, cooled at 10 K/ps", "note": "Over 8 values, with a standard error of about 0.20. In 1, the form relaxes to another structure in HSE06. In 1, the form leaves a lasting rearrangement of the film.", "r²SCAN": 0.0, "LAK": -0.01, "HSE06": 0.0}, {"member": "In:Ga:Zn = 4:1:1, cooled at 10 K/ps", "note": "Over 7 values, with a standard error of about 0.12. In 2, the form leaves a lasting rearrangement of the film.", "r²SCAN": 0.15, "LAK": 0.15, "HSE06": 0.14}, {"member": "In:Ga:Zn = 10:1:1, cooled at 30 K/ps", "note": "Over 7 values, with a standard error of about 0.14. In 2, the form leaves a lasting rearrangement of the film.", "r²SCAN": -0.04, "LAK": -0.04, "HSE06": -0.05}], "agreement": {"margin": 0.28, "all methods": {"on_each_member's_sign": {"agree": 0, "disagree": 0, "too_close_to_tell": 6}, "on_each_pair's_order": {"agree": 1, "disagree": 0, "too_close_to_tell": 14}}, "LAK against r²SCAN": {"on_each_member's_sign": {"agree": 0, "disagree": 0, "too_close_to_tell": 6}, "on_each_pair's_order": {"agree": 1, "disagree": 0, "too_close_to_tell": 14}, "mean_difference": -0.005, "mean_absolute_difference_as_percent_of_the_mean_size": null, "mean_absolute_difference_in_changes_between_members_as_percent_of_their_mean_size": null}, "HSE06 against r²SCAN": {"on_each_member's_sign": {"agree": 0, "disagree": 0, "too_close_to_tell": 6}, "on_each_pair's_order": {"agree": 1, "disagree": 0, "too_close_to_tell": 14}, "mean_difference": -0.005, "mean_absolute_difference_as_percent_of_the_mean_size": null, "mean_absolute_difference_in_changes_between_members_as_percent_of_their_mean_size": null}}}, {"quantity": "the mean over a film of the Zn 2p shift of the nearest metal to an H on metal at charge 0, with the hole, in eV", "methods_and_checks": ["Plane-wave PAW DFT in VASP 6.6.1, with the potentials In_d, Ga_d_GW, Zn, O and H, at 450 eV, in a periodic amorphous cell of about 72 metal atoms, made self-consistent at the one k-point (¼, ¼, ¼). Each run begins with a rough one in PBEsol, which in a charged cell gives a BRMIX warning, as it starts from neutral atoms. Every run is a single point at a structure that r²SCAN relaxed in our DFT code, in a cell that a learned potential had quenched. A defect's structure is a minimum from a search about one site. It needn't be the lowest there, nor its charge the stable one. The cell has one defect for about 100 O, and a uniform background cancels any charge. Its O are matched to the perfect film's by the least movement, which also names any vacant site, and a distance from the defect is from the nearest of that site and its H. r²SCAN and LAK are meta-GGAs, and HSE06 is a screened hybrid. A shift is a core electron's binding energy, as XPS sees it, less its element's mean in the perfect cell. An initial-state shift has no hole, and is that of the depth of r²SCAN's 1s level, for the metals too. A shift with the hole comes from the cost in total energy of taking an electron from one atom's O 1s, In 3d, Ga 2p or Zn 2p shell and out of the cell, while the valence electrons relax, without spin, and the atoms and the other core electrons are held. That cost less the 1s level's depth is set against its mean over eight O, or two atoms of that metal, drawn at random from the perfect cell, and the difference is added to the initial-state shift. A defect's cell is aligned with the perfect one on the levels of the half of the atoms that lie furthest from the defect. The atoms described are any hydroxyl's O, the nearest metal to any H on metal and, where electrons are trapped, the nearby metal or pair of metals whose spheres gain most s electrons in r²SCAN. Beside an H, those must also match the metals that hold the electrons in our DFT code. If that leaves no O or no metal, the most changed one is added, which is that within 4 Å whose 1s level the defect moves most, up or down. In, Ga and Zn count as bonded to O within 2.65, 2.35 and 2.5 Å, and to H within 2.45, 2.2 and 2.25, and H to O within 1.3. An initial-state shift can have the wrong sign beside a defect: in our first 450 or so defects, r²SCAN's hole added 0.4 to 1.0 eV at a hydroxyl, and took 0.3 to 1.0 eV from a metal with trapped electrons, 0.2 ± 0.1 from a hydride's metal and 0.1 ± 0.2 from an O beside a vacancy. Beside a charged defect that was alone, with no free carriers, the shifts would be roughly 0.2 eV higher for each positive charge and lower for each negative one, which can be 100% of them, and that isn't added. The few drawn atoms leave the zero of the shifts with a hole unsure by about 0.04 eV, or 8% of a shift of 0.5 eV. In five defects' cells, a cutoff of 600 eV or four k-points moved r²SCAN's shifts by at most 0.01 eV, or 2% of their mean size. Between gases, such shifts were within about 5% of those of PySCF with all electrons, though each metal had only two or three gases. No larger cell was tried, and no second code has repeated a film. Against hydroxyls' measured O 1s shifts in eight crystalline hydroxides and oxyhydroxides, r²SCAN's were 14% (0.16 eV) off on average, mostly too small, which passes our bar of 25%. LAK's and HSE06's were 12% off. In amorphous InGaZnO₄, ZnGa₂O₄ and ZnAl₂O₄, seven separations of O 1s from a metal's line, less the same in that metal's own oxide, were 92% (0.23 eV) off in r²SCAN, which misses that bar, though the sources themselves scatter by 0.1 to 0.3 eV. The shifts of metal–metal bonds in GaSe and InSe had the right sign and were 33% too small, but are too few for a test. No shift at a vacancy or a hydride was checked. Sites with no such form, which can be most of them, give no value. Two sites that lead to one form count once, and a quantity is over those that have it in all its methods. The methods share their atoms, so they can agree on a difference that is only the sample's scatter."], "members": [{"member": "In:Ga:Zn = 0:1:1, cooled at 10 K/ps", "note": "Over 7 values, with a standard error of about 0.08. In 2, the form leaves a lasting rearrangement of the film.", "r²SCAN": 0.07, "LAK": 0.04, "HSE06": 0.05}, {"member": "In:Ga:Zn = 1:1:1, cooled at 10 K/ps", "note": "Over 14 values, with a standard error of about 0.08. In 5, the form leaves a lasting rearrangement of the film. In 2, the form relaxes to another structure in HSE06.", "r²SCAN": 0.16, "LAK": 0.14, "HSE06": 0.15}, {"member": "In:Ga:Zn = 2:1:1, cooled at 10 K/ps", "note": "Over 4 values, with a standard error of about 0.08.", "r²SCAN": 0.36, "LAK": 0.36, "HSE06": 0.37}, {"member": "In:Ga:Zn = 3:1:1, cooled at 10 K/ps", "note": "Over 7 values, with a standard error of about 0.09. In 1, the form relaxes to another structure in HSE06. In 1, the form leaves a lasting rearrangement of the film.", "r²SCAN": 0.09, "LAK": 0.07, "HSE06": 0.09}], "agreement": {"margin": 0.13, "all methods": {"on_each_member's_sign": {"agree": 2, "disagree": 0, "too_close_to_tell": 2}, "on_each_pair's_order": {"agree": 3, "disagree": 0, "too_close_to_tell": 3}}, "LAK against r²SCAN": {"on_each_member's_sign": {"agree": 2, "disagree": 0, "too_close_to_tell": 2}, "on_each_pair's_order": {"agree": 3, "disagree": 0, "too_close_to_tell": 3}, "mean_difference": -0.0175, "mean_absolute_difference_as_percent_of_the_mean_size": 10.3, "mean_absolute_difference_in_changes_between_members_as_percent_of_their_mean_size": 9.6}, "HSE06 against r²SCAN": {"on_each_member's_sign": {"agree": 2, "disagree": 0, "too_close_to_tell": 2}, "on_each_pair's_order": {"agree": 3, "disagree": 0, "too_close_to_tell": 3}, "mean_difference": -0.005, "mean_absolute_difference_as_percent_of_the_mean_size": 5.9, "mean_absolute_difference_in_changes_between_members_as_percent_of_their_mean_size": 10.6}}}, {"quantity": "the mean over a film of the change from the perfect film in the mean initial-state shift of the O other than a hydroxyl's within 4 Å of the defect at charge +2, in eV", "methods_and_checks": ["Plane-wave PAW DFT in VASP 6.6.1, with the potentials In_d, Ga_d_GW, Zn, O and H, at 450 eV, in a periodic amorphous cell of about 72 metal atoms, made self-consistent at the one k-point (¼, ¼, ¼). Each run begins with a rough one in PBEsol, which in a charged cell gives a BRMIX warning, as it starts from neutral atoms. Every run is a single point at a structure that r²SCAN relaxed in our DFT code, in a cell that a learned potential had quenched. A defect's structure is a minimum from a search about one site. It needn't be the lowest there, nor its charge the stable one. The cell has one defect for about 100 O, and a uniform background cancels any charge. Its O are matched to the perfect film's by the least movement, which also names any vacant site, and a distance from the defect is from the nearest of that site and its H. r²SCAN and LAK are meta-GGAs, and HSE06 is a screened hybrid. A shift is a core electron's binding energy, as XPS sees it, less its element's mean in the perfect cell. An initial-state shift has no hole, and is that of the depth of r²SCAN's 1s level, for the metals too. A shift with the hole comes from the cost in total energy of taking an electron from one atom's O 1s, In 3d, Ga 2p or Zn 2p shell and out of the cell, while the valence electrons relax, without spin, and the atoms and the other core electrons are held. That cost less the 1s level's depth is set against its mean over eight O, or two atoms of that metal, drawn at random from the perfect cell, and the difference is added to the initial-state shift. A defect's cell is aligned with the perfect one on the levels of the half of the atoms that lie furthest from the defect. The atoms described are any hydroxyl's O, the nearest metal to any H on metal and, where electrons are trapped, the nearby metal or pair of metals whose spheres gain most s electrons in r²SCAN. Beside an H, those must also match the metals that hold the electrons in our DFT code. If that leaves no O or no metal, the most changed one is added, which is that within 4 Å whose 1s level the defect moves most, up or down. In, Ga and Zn count as bonded to O within 2.65, 2.35 and 2.5 Å, and to H within 2.45, 2.2 and 2.25, and H to O within 1.3. An initial-state shift can have the wrong sign beside a defect: in our first 450 or so defects, r²SCAN's hole added 0.4 to 1.0 eV at a hydroxyl, and took 0.3 to 1.0 eV from a metal with trapped electrons, 0.2 ± 0.1 from a hydride's metal and 0.1 ± 0.2 from an O beside a vacancy. Beside a charged defect that was alone, with no free carriers, the shifts would be roughly 0.2 eV higher for each positive charge and lower for each negative one, which can be 100% of them, and that isn't added. The few drawn atoms leave the zero of the shifts with a hole unsure by about 0.04 eV, or 8% of a shift of 0.5 eV. In five defects' cells, a cutoff of 600 eV or four k-points moved r²SCAN's shifts by at most 0.01 eV, or 2% of their mean size. Between gases, such shifts were within about 5% of those of PySCF with all electrons, though each metal had only two or three gases. No larger cell was tried, and no second code has repeated a film. Against hydroxyls' measured O 1s shifts in eight crystalline hydroxides and oxyhydroxides, r²SCAN's were 14% (0.16 eV) off on average, mostly too small, which passes our bar of 25%. LAK's and HSE06's were 12% off. In amorphous InGaZnO₄, ZnGa₂O₄ and ZnAl₂O₄, seven separations of O 1s from a metal's line, less the same in that metal's own oxide, were 92% (0.23 eV) off in r²SCAN, which misses that bar, though the sources themselves scatter by 0.1 to 0.3 eV. The shifts of metal–metal bonds in GaSe and InSe had the right sign and were 33% too small, but are too few for a test. No shift at a vacancy or a hydride was checked. Sites with no such form, which can be most of them, give no value. Two sites that lead to one form count once, and a quantity is over those that have it in all its methods. The methods share their atoms, so they can agree on a difference that is only the sample's scatter."], "members": [{"member": "In:Ga:Zn = 0:1:1, cooled at 10 K/ps", "note": "Over 8 values, with a standard error of about 0.03. In 2, the form leaves a lasting rearrangement of the film.", "r²SCAN": 0.19}, {"member": "In:Ga:Zn = 1:1:1, cooled at 10 K/ps", "note": "Over 15 values, with a standard error of about 0.02. In 2, the form leaves a lasting rearrangement of the film. In 1, the form relaxes to another structure in HSE06.", "r²SCAN": 0.14}, {"member": "In:Ga:Zn = 2:1:1, cooled at 10 K/ps", "note": "Over 8 values, with a standard error of about 0.02. In 1, the form leaves a lasting rearrangement of the film.", "r²SCAN": 0.17}, {"member": "In:Ga:Zn = 3:1:1, cooled at 10 K/ps", "note": "Over 8 values, with a standard error of about 0.04. In 1, the form leaves a lasting rearrangement of the film.", "r²SCAN": 0.12}, {"member": "In:Ga:Zn = 4:1:1, cooled at 10 K/ps", "note": "Over 7 values, with a standard error of about 0.02. In 1, the form leaves a lasting rearrangement of the film. In 1, the form relaxes to another structure in HSE06.", "r²SCAN": 0.19}, {"member": "In:Ga:Zn = 10:1:1, cooled at 30 K/ps", "note": "Over 7 values, with a standard error of about 0.02. In 1, the form leaves a lasting rearrangement of the film.", "r²SCAN": 0.14}]}, {"quantity": "the mean over a film of the change from the perfect film in the mean initial-state shift of the O within 4 Å of the defect at charge 0, in eV", "methods_and_checks": ["Plane-wave PAW DFT in VASP 6.6.1, with the potentials In_d, Ga_d_GW, Zn, O and H, at 450 eV, in a periodic amorphous cell of about 72 metal atoms, made self-consistent at the one k-point (¼, ¼, ¼). Each run begins with a rough one in PBEsol, which in a charged cell gives a BRMIX warning, as it starts from neutral atoms. Every run is a single point at a structure that r²SCAN relaxed in our DFT code, in a cell that a learned potential had quenched. A defect's structure is a minimum from a search about one site. It needn't be the lowest there, nor its charge the stable one. The cell has one defect for about 100 O, and a uniform background cancels any charge. Its O are matched to the perfect film's by the least movement, which also names any vacant site, and a distance from the defect is from the nearest of that site and its H. r²SCAN and LAK are meta-GGAs, and HSE06 is a screened hybrid. A shift is a core electron's binding energy, as XPS sees it, less its element's mean in the perfect cell. An initial-state shift has no hole, and is that of the depth of r²SCAN's 1s level, for the metals too. A shift with the hole comes from the cost in total energy of taking an electron from one atom's O 1s, In 3d, Ga 2p or Zn 2p shell and out of the cell, while the valence electrons relax, without spin, and the atoms and the other core electrons are held. That cost less the 1s level's depth is set against its mean over eight O, or two atoms of that metal, drawn at random from the perfect cell, and the difference is added to the initial-state shift. A defect's cell is aligned with the perfect one on the levels of the half of the atoms that lie furthest from the defect. The atoms described are any hydroxyl's O, the nearest metal to any H on metal and, where electrons are trapped, the nearby metal or pair of metals whose spheres gain most s electrons in r²SCAN. Beside an H, those must also match the metals that hold the electrons in our DFT code. If that leaves no O or no metal, the most changed one is added, which is that within 4 Å whose 1s level the defect moves most, up or down. In, Ga and Zn count as bonded to O within 2.65, 2.35 and 2.5 Å, and to H within 2.45, 2.2 and 2.25, and H to O within 1.3. An initial-state shift can have the wrong sign beside a defect: in our first 450 or so defects, r²SCAN's hole added 0.4 to 1.0 eV at a hydroxyl, and took 0.3 to 1.0 eV from a metal with trapped electrons, 0.2 ± 0.1 from a hydride's metal and 0.1 ± 0.2 from an O beside a vacancy. Beside a charged defect that was alone, with no free carriers, the shifts would be roughly 0.2 eV higher for each positive charge and lower for each negative one, which can be 100% of them, and that isn't added. The few drawn atoms leave the zero of the shifts with a hole unsure by about 0.04 eV, or 8% of a shift of 0.5 eV. In five defects' cells, a cutoff of 600 eV or four k-points moved r²SCAN's shifts by at most 0.01 eV, or 2% of their mean size. Between gases, such shifts were within about 5% of those of PySCF with all electrons, though each metal had only two or three gases. No larger cell was tried, and no second code has repeated a film. Against hydroxyls' measured O 1s shifts in eight crystalline hydroxides and oxyhydroxides, r²SCAN's were 14% (0.16 eV) off on average, mostly too small, which passes our bar of 25%. LAK's and HSE06's were 12% off. In amorphous InGaZnO₄, ZnGa₂O₄ and ZnAl₂O₄, seven separations of O 1s from a metal's line, less the same in that metal's own oxide, were 92% (0.23 eV) off in r²SCAN, which misses that bar, though the sources themselves scatter by 0.1 to 0.3 eV. The shifts of metal–metal bonds in GaSe and InSe had the right sign and were 33% too small, but are too few for a test. No shift at a vacancy or a hydride was checked. Sites with no such form, which can be most of them, give no value. Two sites that lead to one form count once, and a quantity is over those that have it in all its methods. The methods share their atoms, so they can agree on a difference that is only the sample's scatter."], "members": [{"member": "In:Ga:Zn = 0:1:1, cooled at 10 K/ps", "note": "Over 8 values, with a standard error of about 0.03. In 3, the form leaves a lasting rearrangement of the film.", "r²SCAN": 0.02}, {"member": "In:Ga:Zn = 1:1:1, cooled at 10 K/ps", "note": "Over 15 values, with a standard error of about 0.02. In 6, the form leaves a lasting rearrangement of the film. In 1, the form relaxes to another structure in HSE06.", "r²SCAN": 0.0}, {"member": "In:Ga:Zn = 2:1:1, cooled at 10 K/ps", "note": "Over 8 values, with a standard error of about 0.04. In 2, the form leaves a lasting rearrangement of the film.", "r²SCAN": 0.02}, {"member": "In:Ga:Zn = 3:1:1, cooled at 10 K/ps", "note": "Over 8 values, with a standard error of about 0.04. In 1, the form relaxes to another structure in HSE06. In 1, the form leaves a lasting rearrangement of the film.", "r²SCAN": 0.01}, {"member": "In:Ga:Zn = 4:1:1, cooled at 10 K/ps", "note": "Over 7 values, with a standard error of about 0.02. In 2, the form leaves a lasting rearrangement of the film.", "r²SCAN": -0.01}, {"member": "In:Ga:Zn = 10:1:1, cooled at 30 K/ps", "note": "Over 7 values, with a standard error of about 0.03. In 2, the form leaves a lasting rearrangement of the film.", "r²SCAN": -0.04}]}, {"quantity": "the mean over a film of the change from the perfect film in the number of the cell's O other than a hydroxyl's with an initial-state shift of over +0.8 eV at charge +2", "methods_and_checks": ["Plane-wave PAW DFT in VASP 6.6.1, with the potentials In_d, Ga_d_GW, Zn, O and H, at 450 eV, in a periodic amorphous cell of about 72 metal atoms, made self-consistent at the one k-point (¼, ¼, ¼). Each run begins with a rough one in PBEsol, which in a charged cell gives a BRMIX warning, as it starts from neutral atoms. Every run is a single point at a structure that r²SCAN relaxed in our DFT code, in a cell that a learned potential had quenched. A defect's structure is a minimum from a search about one site. It needn't be the lowest there, nor its charge the stable one. The cell has one defect for about 100 O, and a uniform background cancels any charge. Its O are matched to the perfect film's by the least movement, which also names any vacant site, and a distance from the defect is from the nearest of that site and its H. r²SCAN and LAK are meta-GGAs, and HSE06 is a screened hybrid. A shift is a core electron's binding energy, as XPS sees it, less its element's mean in the perfect cell. An initial-state shift has no hole, and is that of the depth of r²SCAN's 1s level, for the metals too. A shift with the hole comes from the cost in total energy of taking an electron from one atom's O 1s, In 3d, Ga 2p or Zn 2p shell and out of the cell, while the valence electrons relax, without spin, and the atoms and the other core electrons are held. That cost less the 1s level's depth is set against its mean over eight O, or two atoms of that metal, drawn at random from the perfect cell, and the difference is added to the initial-state shift. A defect's cell is aligned with the perfect one on the levels of the half of the atoms that lie furthest from the defect. The atoms described are any hydroxyl's O, the nearest metal to any H on metal and, where electrons are trapped, the nearby metal or pair of metals whose spheres gain most s electrons in r²SCAN. Beside an H, those must also match the metals that hold the electrons in our DFT code. If that leaves no O or no metal, the most changed one is added, which is that within 4 Å whose 1s level the defect moves most, up or down. In, Ga and Zn count as bonded to O within 2.65, 2.35 and 2.5 Å, and to H within 2.45, 2.2 and 2.25, and H to O within 1.3. An initial-state shift can have the wrong sign beside a defect: in our first 450 or so defects, r²SCAN's hole added 0.4 to 1.0 eV at a hydroxyl, and took 0.3 to 1.0 eV from a metal with trapped electrons, 0.2 ± 0.1 from a hydride's metal and 0.1 ± 0.2 from an O beside a vacancy. Beside a charged defect that was alone, with no free carriers, the shifts would be roughly 0.2 eV higher for each positive charge and lower for each negative one, which can be 100% of them, and that isn't added. The few drawn atoms leave the zero of the shifts with a hole unsure by about 0.04 eV, or 8% of a shift of 0.5 eV. In five defects' cells, a cutoff of 600 eV or four k-points moved r²SCAN's shifts by at most 0.01 eV, or 2% of their mean size. Between gases, such shifts were within about 5% of those of PySCF with all electrons, though each metal had only two or three gases. No larger cell was tried, and no second code has repeated a film. Against hydroxyls' measured O 1s shifts in eight crystalline hydroxides and oxyhydroxides, r²SCAN's were 14% (0.16 eV) off on average, mostly too small, which passes our bar of 25%. LAK's and HSE06's were 12% off. In amorphous InGaZnO₄, ZnGa₂O₄ and ZnAl₂O₄, seven separations of O 1s from a metal's line, less the same in that metal's own oxide, were 92% (0.23 eV) off in r²SCAN, which misses that bar, though the sources themselves scatter by 0.1 to 0.3 eV. The shifts of metal–metal bonds in GaSe and InSe had the right sign and were 33% too small, but are too few for a test. No shift at a vacancy or a hydride was checked. Sites with no such form, which can be most of them, give no value. Two sites that lead to one form count once, and a quantity is over those that have it in all its methods. The methods share their atoms, so they can agree on a difference that is only the sample's scatter."], "members": [{"member": "In:Ga:Zn = 0:1:1, cooled at 10 K/ps", "note": "Over 8 values, with a standard error of about 0.45. In 2, the form leaves a lasting rearrangement of the film.", "r²SCAN": 1.25}, {"member": "In:Ga:Zn = 1:1:1, cooled at 10 K/ps", "note": "Over 15 values, with a standard error of about 0.50. In 2, the form leaves a lasting rearrangement of the film. In 1, the form relaxes to another structure in HSE06.", "r²SCAN": 1.33}, {"member": "In:Ga:Zn = 2:1:1, cooled at 10 K/ps", "note": "Over 8 values, with a standard error of about 0.46. In 1, the form leaves a lasting rearrangement of the film.", "r²SCAN": 0.5}, {"member": "In:Ga:Zn = 3:1:1, cooled at 10 K/ps", "note": "Over 8 values, with a standard error of about 0.42. In 1, the form leaves a lasting rearrangement of the film.", "r²SCAN": 0.38}, {"member": "In:Ga:Zn = 4:1:1, cooled at 10 K/ps", "note": "Over 7 values, with a standard error of about 0.30. In 1, the form leaves a lasting rearrangement of the film. In 1, the form relaxes to another structure in HSE06.", "r²SCAN": 0.57}, {"member": "In:Ga:Zn = 10:1:1, cooled at 30 K/ps", "note": "Over 7 values, with a standard error of about 0.40. In 1, the form leaves a lasting rearrangement of the film.", "r²SCAN": 0.14}]}, {"quantity": "the mean over a film of the change from the perfect film in the number of the cell's O with an initial-state shift of over +0.8 eV at charge 0", "methods_and_checks": ["Plane-wave PAW DFT in VASP 6.6.1, with the potentials In_d, Ga_d_GW, Zn, O and H, at 450 eV, in a periodic amorphous cell of about 72 metal atoms, made self-consistent at the one k-point (¼, ¼, ¼). Each run begins with a rough one in PBEsol, which in a charged cell gives a BRMIX warning, as it starts from neutral atoms. Every run is a single point at a structure that r²SCAN relaxed in our DFT code, in a cell that a learned potential had quenched. A defect's structure is a minimum from a search about one site. It needn't be the lowest there, nor its charge the stable one. The cell has one defect for about 100 O, and a uniform background cancels any charge. Its O are matched to the perfect film's by the least movement, which also names any vacant site, and a distance from the defect is from the nearest of that site and its H. r²SCAN and LAK are meta-GGAs, and HSE06 is a screened hybrid. A shift is a core electron's binding energy, as XPS sees it, less its element's mean in the perfect cell. An initial-state shift has no hole, and is that of the depth of r²SCAN's 1s level, for the metals too. A shift with the hole comes from the cost in total energy of taking an electron from one atom's O 1s, In 3d, Ga 2p or Zn 2p shell and out of the cell, while the valence electrons relax, without spin, and the atoms and the other core electrons are held. That cost less the 1s level's depth is set against its mean over eight O, or two atoms of that metal, drawn at random from the perfect cell, and the difference is added to the initial-state shift. A defect's cell is aligned with the perfect one on the levels of the half of the atoms that lie furthest from the defect. The atoms described are any hydroxyl's O, the nearest metal to any H on metal and, where electrons are trapped, the nearby metal or pair of metals whose spheres gain most s electrons in r²SCAN. Beside an H, those must also match the metals that hold the electrons in our DFT code. If that leaves no O or no metal, the most changed one is added, which is that within 4 Å whose 1s level the defect moves most, up or down. In, Ga and Zn count as bonded to O within 2.65, 2.35 and 2.5 Å, and to H within 2.45, 2.2 and 2.25, and H to O within 1.3. An initial-state shift can have the wrong sign beside a defect: in our first 450 or so defects, r²SCAN's hole added 0.4 to 1.0 eV at a hydroxyl, and took 0.3 to 1.0 eV from a metal with trapped electrons, 0.2 ± 0.1 from a hydride's metal and 0.1 ± 0.2 from an O beside a vacancy. Beside a charged defect that was alone, with no free carriers, the shifts would be roughly 0.2 eV higher for each positive charge and lower for each negative one, which can be 100% of them, and that isn't added. The few drawn atoms leave the zero of the shifts with a hole unsure by about 0.04 eV, or 8% of a shift of 0.5 eV. In five defects' cells, a cutoff of 600 eV or four k-points moved r²SCAN's shifts by at most 0.01 eV, or 2% of their mean size. Between gases, such shifts were within about 5% of those of PySCF with all electrons, though each metal had only two or three gases. No larger cell was tried, and no second code has repeated a film. Against hydroxyls' measured O 1s shifts in eight crystalline hydroxides and oxyhydroxides, r²SCAN's were 14% (0.16 eV) off on average, mostly too small, which passes our bar of 25%. LAK's and HSE06's were 12% off. In amorphous InGaZnO₄, ZnGa₂O₄ and ZnAl₂O₄, seven separations of O 1s from a metal's line, less the same in that metal's own oxide, were 92% (0.23 eV) off in r²SCAN, which misses that bar, though the sources themselves scatter by 0.1 to 0.3 eV. The shifts of metal–metal bonds in GaSe and InSe had the right sign and were 33% too small, but are too few for a test. No shift at a vacancy or a hydride was checked. Sites with no such form, which can be most of them, give no value. Two sites that lead to one form count once, and a quantity is over those that have it in all its methods. The methods share their atoms, so they can agree on a difference that is only the sample's scatter."], "members": [{"member": "In:Ga:Zn = 0:1:1, cooled at 10 K/ps", "note": "Over 8 values, with a standard error of about 0.46. In 3, the form leaves a lasting rearrangement of the film.", "r²SCAN": 0.62}, {"member": "In:Ga:Zn = 1:1:1, cooled at 10 K/ps", "note": "Over 15 values, with a standard error of about 0.19. In 6, the form leaves a lasting rearrangement of the film. In 1, the form relaxes to another structure in HSE06.", "r²SCAN": 0.33}, {"member": "In:Ga:Zn = 2:1:1, cooled at 10 K/ps", "note": "Over 8 values, with a standard error of about 0.40. In 2, the form leaves a lasting rearrangement of the film.", "r²SCAN": -0.12}, {"member": "In:Ga:Zn = 3:1:1, cooled at 10 K/ps", "note": "Over 8 values, with a standard error of about 0.46. In 1, the form relaxes to another structure in HSE06. In 1, the form leaves a lasting rearrangement of the film.", "r²SCAN": 0.0}, {"member": "In:Ga:Zn = 4:1:1, cooled at 10 K/ps", "note": "Over 7 values, with a standard error of about 0.14. In 2, the form leaves a lasting rearrangement of the film.", "r²SCAN": 0.14}, {"member": "In:Ga:Zn = 10:1:1, cooled at 30 K/ps", "note": "Over 7 values, with a standard error of about 0.29. In 2, the form leaves a lasting rearrangement of the film.", "r²SCAN": -0.29}]}, {"quantity": "the mean over a film of the In 3d shift of the nearest metal to an H on metal at charge +2, with the hole, in eV", "methods_and_checks": ["Plane-wave PAW DFT in VASP 6.6.1, with the potentials In_d, Ga_d_GW, Zn, O and H, at 450 eV, in a periodic amorphous cell of about 72 metal atoms, made self-consistent at the one k-point (¼, ¼, ¼). Each run begins with a rough one in PBEsol, which in a charged cell gives a BRMIX warning, as it starts from neutral atoms. Every run is a single point at a structure that r²SCAN relaxed in our DFT code, in a cell that a learned potential had quenched. A defect's structure is a minimum from a search about one site. It needn't be the lowest there, nor its charge the stable one. The cell has one defect for about 100 O, and a uniform background cancels any charge. Its O are matched to the perfect film's by the least movement, which also names any vacant site, and a distance from the defect is from the nearest of that site and its H. r²SCAN and LAK are meta-GGAs, and HSE06 is a screened hybrid. A shift is a core electron's binding energy, as XPS sees it, less its element's mean in the perfect cell. An initial-state shift has no hole, and is that of the depth of r²SCAN's 1s level, for the metals too. A shift with the hole comes from the cost in total energy of taking an electron from one atom's O 1s, In 3d, Ga 2p or Zn 2p shell and out of the cell, while the valence electrons relax, without spin, and the atoms and the other core electrons are held. That cost less the 1s level's depth is set against its mean over eight O, or two atoms of that metal, drawn at random from the perfect cell, and the difference is added to the initial-state shift. A defect's cell is aligned with the perfect one on the levels of the half of the atoms that lie furthest from the defect. The atoms described are any hydroxyl's O, the nearest metal to any H on metal and, where electrons are trapped, the nearby metal or pair of metals whose spheres gain most s electrons in r²SCAN. Beside an H, those must also match the metals that hold the electrons in our DFT code. If that leaves no O or no metal, the most changed one is added, which is that within 4 Å whose 1s level the defect moves most, up or down. In, Ga and Zn count as bonded to O within 2.65, 2.35 and 2.5 Å, and to H within 2.45, 2.2 and 2.25, and H to O within 1.3. An initial-state shift can have the wrong sign beside a defect: in our first 450 or so defects, r²SCAN's hole added 0.4 to 1.0 eV at a hydroxyl, and took 0.3 to 1.0 eV from a metal with trapped electrons, 0.2 ± 0.1 from a hydride's metal and 0.1 ± 0.2 from an O beside a vacancy. Beside a charged defect that was alone, with no free carriers, the shifts would be roughly 0.2 eV higher for each positive charge and lower for each negative one, which can be 100% of them, and that isn't added. The few drawn atoms leave the zero of the shifts with a hole unsure by about 0.04 eV, or 8% of a shift of 0.5 eV. In five defects' cells, a cutoff of 600 eV or four k-points moved r²SCAN's shifts by at most 0.01 eV, or 2% of their mean size. Between gases, such shifts were within about 5% of those of PySCF with all electrons, though each metal had only two or three gases. No larger cell was tried, and no second code has repeated a film. Against hydroxyls' measured O 1s shifts in eight crystalline hydroxides and oxyhydroxides, r²SCAN's were 14% (0.16 eV) off on average, mostly too small, which passes our bar of 25%. LAK's and HSE06's were 12% off. In amorphous InGaZnO₄, ZnGa₂O₄ and ZnAl₂O₄, seven separations of O 1s from a metal's line, less the same in that metal's own oxide, were 92% (0.23 eV) off in r²SCAN, which misses that bar, though the sources themselves scatter by 0.1 to 0.3 eV. The shifts of metal–metal bonds in GaSe and InSe had the right sign and were 33% too small, but are too few for a test. No shift at a vacancy or a hydride was checked. Sites with no such form, which can be most of them, give no value. Two sites that lead to one form count once, and a quantity is over those that have it in all its methods. The methods share their atoms, so they can agree on a difference that is only the sample's scatter."], "members": [{"member": "In:Ga:Zn = 1:1:1, cooled at 10 K/ps", "note": "Over 4 values, with a standard error of about 0.13. In 1, the form relaxes to another structure in HSE06.", "r²SCAN": 0.28, "LAK": 0.27, "HSE06": 0.28}, {"member": "In:Ga:Zn = 3:1:1, cooled at 10 K/ps", "note": "Over 4 values, with a standard error of about 0.12.", "r²SCAN": 0.17, "LAK": 0.18, "HSE06": 0.16}, {"member": "In:Ga:Zn = 4:1:1, cooled at 10 K/ps", "note": "Over 6 values, with a standard error of about 0.08. In 1, the form leaves a lasting rearrangement of the film. In 1, the form relaxes to another structure in HSE06.", "r²SCAN": 0.21, "LAK": 0.21, "HSE06": 0.23}, {"member": "In:Ga:Zn = 10:1:1, cooled at 30 K/ps", "note": "Over 4 values, with a standard error of about 0.11.", "r²SCAN": 0.33, "LAK": 0.32, "HSE06": 0.34}], "agreement": {"margin": 0.18, "all methods": {"on_each_member's_sign": {"agree": 3, "disagree": 0, "too_close_to_tell": 1}, "on_each_pair's_order": {"agree": 0, "disagree": 0, "too_close_to_tell": 6}}, "LAK against r²SCAN": {"on_each_member's_sign": {"agree": 3, "disagree": 0, "too_close_to_tell": 1}, "on_each_pair's_order": {"agree": 0, "disagree": 0, "too_close_to_tell": 6}, "mean_difference": -0.0025, "mean_absolute_difference_as_percent_of_the_mean_size": 3.0, "mean_absolute_difference_in_changes_between_members_as_percent_of_their_mean_size": null}, "HSE06 against r²SCAN": {"on_each_member's_sign": {"agree": 3, "disagree": 0, "too_close_to_tell": 1}, "on_each_pair's_order": {"agree": 0, "disagree": 0, "too_close_to_tell": 6}, "mean_difference": 0.005, "mean_absolute_difference_as_percent_of_the_mean_size": 4.0, "mean_absolute_difference_in_changes_between_members_as_percent_of_their_mean_size": null}}}, {"quantity": "the mean over a film of the In 3d shift of the nearest metal to an H on metal at charge 0, with the hole, in eV", "methods_and_checks": ["Plane-wave PAW DFT in VASP 6.6.1, with the potentials In_d, Ga_d_GW, Zn, O and H, at 450 eV, in a periodic amorphous cell of about 72 metal atoms, made self-consistent at the one k-point (¼, ¼, ¼). Each run begins with a rough one in PBEsol, which in a charged cell gives a BRMIX warning, as it starts from neutral atoms. Every run is a single point at a structure that r²SCAN relaxed in our DFT code, in a cell that a learned potential had quenched. A defect's structure is a minimum from a search about one site. It needn't be the lowest there, nor its charge the stable one. The cell has one defect for about 100 O, and a uniform background cancels any charge. Its O are matched to the perfect film's by the least movement, which also names any vacant site, and a distance from the defect is from the nearest of that site and its H. r²SCAN and LAK are meta-GGAs, and HSE06 is a screened hybrid. A shift is a core electron's binding energy, as XPS sees it, less its element's mean in the perfect cell. An initial-state shift has no hole, and is that of the depth of r²SCAN's 1s level, for the metals too. A shift with the hole comes from the cost in total energy of taking an electron from one atom's O 1s, In 3d, Ga 2p or Zn 2p shell and out of the cell, while the valence electrons relax, without spin, and the atoms and the other core electrons are held. That cost less the 1s level's depth is set against its mean over eight O, or two atoms of that metal, drawn at random from the perfect cell, and the difference is added to the initial-state shift. A defect's cell is aligned with the perfect one on the levels of the half of the atoms that lie furthest from the defect. The atoms described are any hydroxyl's O, the nearest metal to any H on metal and, where electrons are trapped, the nearby metal or pair of metals whose spheres gain most s electrons in r²SCAN. Beside an H, those must also match the metals that hold the electrons in our DFT code. If that leaves no O or no metal, the most changed one is added, which is that within 4 Å whose 1s level the defect moves most, up or down. In, Ga and Zn count as bonded to O within 2.65, 2.35 and 2.5 Å, and to H within 2.45, 2.2 and 2.25, and H to O within 1.3. An initial-state shift can have the wrong sign beside a defect: in our first 450 or so defects, r²SCAN's hole added 0.4 to 1.0 eV at a hydroxyl, and took 0.3 to 1.0 eV from a metal with trapped electrons, 0.2 ± 0.1 from a hydride's metal and 0.1 ± 0.2 from an O beside a vacancy. Beside a charged defect that was alone, with no free carriers, the shifts would be roughly 0.2 eV higher for each positive charge and lower for each negative one, which can be 100% of them, and that isn't added. The few drawn atoms leave the zero of the shifts with a hole unsure by about 0.04 eV, or 8% of a shift of 0.5 eV. In five defects' cells, a cutoff of 600 eV or four k-points moved r²SCAN's shifts by at most 0.01 eV, or 2% of their mean size. Between gases, such shifts were within about 5% of those of PySCF with all electrons, though each metal had only two or three gases. No larger cell was tried, and no second code has repeated a film. Against hydroxyls' measured O 1s shifts in eight crystalline hydroxides and oxyhydroxides, r²SCAN's were 14% (0.16 eV) off on average, mostly too small, which passes our bar of 25%. LAK's and HSE06's were 12% off. In amorphous InGaZnO₄, ZnGa₂O₄ and ZnAl₂O₄, seven separations of O 1s from a metal's line, less the same in that metal's own oxide, were 92% (0.23 eV) off in r²SCAN, which misses that bar, though the sources themselves scatter by 0.1 to 0.3 eV. The shifts of metal–metal bonds in GaSe and InSe had the right sign and were 33% too small, but are too few for a test. No shift at a vacancy or a hydride was checked. Sites with no such form, which can be most of them, give no value. Two sites that lead to one form count once, and a quantity is over those that have it in all its methods. The methods share their atoms, so they can agree on a difference that is only the sample's scatter."], "members": [{"member": "In:Ga:Zn = 1:1:1, cooled at 10 K/ps", "note": "Over 8 values, with a standard error of about 0.06. In 4, the form leaves a lasting rearrangement of the film.", "r²SCAN": 0.04, "LAK": 0.04, "HSE06": 0.02}, {"member": "In:Ga:Zn = 2:1:1, cooled at 10 K/ps", "note": "Over 8 values, with a standard error of about 0.08. In 2, the form leaves a lasting rearrangement of the film.", "r²SCAN": 0.2, "LAK": 0.21, "HSE06": 0.21}, {"member": "In:Ga:Zn = 3:1:1, cooled at 10 K/ps", "note": "Over 6 values, with a standard error of about 0.16. In 1, the form relaxes to another structure in HSE06.", "r²SCAN": 0.11, "LAK": 0.11, "HSE06": 0.1}, {"member": "In:Ga:Zn = 4:1:1, cooled at 10 K/ps", "note": "Over 10 values, with a standard error of about 0.08. In 4, the form leaves a lasting rearrangement of the film.", "r²SCAN": 0.0, "LAK": 0.0, "HSE06": 0.0}, {"member": "In:Ga:Zn = 10:1:1, cooled at 30 K/ps", "note": "Over 10 values, with a standard error of about 0.08. In 2, the form leaves a lasting rearrangement of the film.", "r²SCAN": 0.04, "LAK": 0.03, "HSE06": 0.03}], "agreement": {"margin": 0.22, "all methods": {"on_each_member's_sign": {"agree": 0, "disagree": 0, "too_close_to_tell": 5}, "on_each_pair's_order": {"agree": 0, "disagree": 0, "too_close_to_tell": 10}}, "LAK against r²SCAN": {"on_each_member's_sign": {"agree": 0, "disagree": 0, "too_close_to_tell": 5}, "on_each_pair's_order": {"agree": 0, "disagree": 0, "too_close_to_tell": 10}, "mean_difference": 0.0, "mean_absolute_difference_as_percent_of_the_mean_size": null, "mean_absolute_difference_in_changes_between_members_as_percent_of_their_mean_size": null}, "HSE06 against r²SCAN": {"on_each_member's_sign": {"agree": 0, "disagree": 0, "too_close_to_tell": 5}, "on_each_pair's_order": {"agree": 0, "disagree": 0, "too_close_to_tell": 10}, "mean_difference": -0.006, "mean_absolute_difference_as_percent_of_the_mean_size": null, "mean_absolute_difference_in_changes_between_members_as_percent_of_their_mean_size": null}}}]}